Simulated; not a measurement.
{"formula": "SrYPuO6", "space_group": "P-31c", "property": "band gap", "method": {"name": "HSE06, without phonons or spin–orbit coupling", "program": "dft", "known_error": "We have no test on such magnets, and in our tests on four magnetic dioxides of actinides HSE06 missed the measured gap by 0.3 eV on average."}, "notes": ["The least direct gap is taken within one spin.", "Spin–orbit coupling, which is left out, splits a partly filled f shell, and may change this gap markedly.", "The remaining notes are on the crystal's structure and ground state.", "A partly filled 5f shell has several states in r²SCAN, and a calculation can end in one that is up to 0.1 eV per atom above the lowest, with another gap and another ranking of the magnetic orders.", "r²SCAN puts the filled 5f levels of plutonium too high and the empty ones too low, so the real gap may be much wider than r²SCAN's, as it was by 1.5 to 2 eV in our tests of three dioxides.", "r²SCAN can choose the wrong magnetic order, or give one to a crystal that really has none."], "caution": "The crystal's structure or ground state is in some doubt; see the notes after the results.", "structure": {"cell": {"a": 5.77, "c": 10.027}, "sites": [["Sr", "2b", 0, 0, 0], ["Y", "2c", "1/3", "2/3", 0.25], ["Pu", "2d", "2/3", "1/3", 0.25], ["O", "12i", 0.0335, 0.3833, 0.6424]], "relaxed_in": "r²SCAN", "starting_structure": "a calculated one from the Alexandria database"}, "values": {"band_gap_eV": 3.24, "gap_type": "indirect", "valence_top_at": "Γ", "conduction_bottom_at": "M", "least_direct_gap_eV": 3.3, "least_direct_gap_at": "Γ", "band_gap_with_spin_orbit_eV": null}, "ground_state": {"method": "r²SCAN", "program": "dft", "energy_above_hull_meV_per_atom": 67, "band_gap_eV": 2.09, "band_gap_with_spin_orbit_eV": 1.63, "magnetic_order": "ferromagnetic", "kind_of_order_is_decided_in_this_method": false}, "notes_on_the_results": {"notes": ["Both edges belong to the majority spin.", "HSE06 with spin–orbit coupling isn't set up here for magnets. The change that the coupling makes in r²SCAN would leave a gap of 2.78 eV, but what it does to this partly filled shell there needn't hold in HSE06.", "The remaining notes are on the crystal's structure and ground state.", "The ground state's moments on plutonium are the spins alone, without the orbital moments that spin–orbit coupling brings. The real moments on plutonium, and their order, may be quite different, or they may vanish.", "The magnetic order is undecided, since the lowest states are too close to rank with confidence.", "The gap depends on the order: in r²SCAN and on the same k-points, another state, with opposed spins and no net moment, has a gap that is 0.09 eV wider."]}, "run_times": {"this_property": ["HSE06 single point, 2 runs (18 atoms, 32 k-points, spin-polarised): 2.1 to 2.5 min each on 16 vCPUs (Intel Xeon).", "PBEsol+U single point, 2 runs (18 atoms, 12 k-points, spin-polarised): 16 to 18 s each on 4 vCPUs (Intel Xeon).", "PBEsol+U search for the lowest filling of the orbitals (18 atoms, 12 k-points, spin-polarised, light settings): 2.4 min on 4 vCPUs (Intel Xeon).", "Together these used 84 vCPU-minutes."]}}